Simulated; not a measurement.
{"material": "amorphous SiO₂/largely crystalline HfO₂ with an oxide layer of 75% P and 25% Y", "family": "dipole layers between amorphous silica and largely crystalline hafnia", "design": {"dopant": "P", "codopant": "Y", "share": 25}, "added_cations_1e14_per_cm2": {"P": 5.44, "Y": 1.81}, "method": "Learned potentials made this structure. NEP89 quenched the two films, and PET-MAD relaxed them, and then, with every mass set to 25 u, melted the middle of the stack at 5000 K, held it at 3200 K for 4.5 ps, cooled it to 1400 K in 9 ps and then to 100 K, and relaxed it. r²SCAN at 500 eV (PAW, Γ point, dipole correction) then relaxed it for up to 12 steps, towards 0.12 eV/Å. Atoms tagged 0 stayed where the potentials put them, and those tagged 2 moved as one body. The undoped stacks' and crystalline oxides' values were calculated beforehand in the DFT code, with the same PAW files. A threshold shift is the vacuum step of a blank, which is the same stack with a layer of HfO₂, less this stack's. Each film's order is measured by the strongest Bragg peak of its outermost 12 cations, which is 1 in a perfect crystal. With only that many atoms, even a glass has a sizeable peak by chance. They are mostly atoms that are held during the melt, so either film can be less ordered nearer the layer. A cell counts only if a chain of bonds to oxygen joins the silica to the hafnia. By our own rule, a bond is within 1.25 times the sum of two covalent radii, or 3.1 Å for Ag, Cd, Hg, Tl, Pb, Bi and Po. This test wasn't applied to the blank's cells, or to those of the check against measurements. In trials with P alone, no chain of bonds joined the silica to the hafnia in 3 of 16 cells. The shift of such a cell is that of two separate faces with the oxide between them, and not of a bonded gate stack.", "check_against_measurements": "This method missed its check: for six elements, differences between mean shifts were 0.32 V off, where 0.25 was allowed and predicting no change gives 0.44. That supports a large change's direction, and not its size. The other quantities are unchecked. No measured shift was compared for P. Measured with Y alone, in other stacks: −0.14 V for 0.1 nm of its oxide, and −0.22 V for 0.7 nm (Zheng et al., IEEE Transactions on Electron Devices, 2022).", "limits": "There is no silicon channel, gate metal or fixed charge, and the layer was put at the interface by hand. The potentials have no explicit long-range electrostatics. PET-MAD's energies favour large dipoles more than r²SCAN's do, so it probably exaggerates differences between layers. The slab's free faces can set its gap. The melt's height is fixed by an assumed volume for each oxide, which the added thickness mostly repeats.", "zero_of_the_shifts": "The blank only adds HfO₂ to HfO₂, which should shift nothing, yet its vacuum step lies 0.26 ± 0.05 V from that of the stack with no layer, for an unknown cause. So the zero of these shifts is unsure by about that much, and those from the blank were mostly more negative than the measured ones.", "threshold_shift_of_all_cells_V": {"mean": -0.42, "standard_error": 0.111, "cells": 114, "mean_from_the_stack_with_no_layer": -0.139}, "r2SCAN": {"vacuum_step_hafnia_less_silica_eV": -1.327, "slab_gap_eV": 3.926, "highest_filled_state_shares": {"Si": 0.0, "O": 0.96, "Hf": 0.04, "P": 0.0, "Y": 0.0}, "lowest_empty_state_shares": {"Si": 0.0, "O": 0.38, "Hf": 0.56, "P": 0.01, "Y": 0.05}, "threshold_shift_V": 0.079, "largest_force_left_eV_per_angstrom": 0.362, "dopants": {"P": {"effective_coordination_number": 3.95, "oxygen_bond_angstrom": 1.538, "share_of_its_oxygens_on_Si": 0.17, "share_of_its_oxygens_on_Hf": 0.58}, "Y": {"effective_coordination_number": 4.72, "oxygen_bond_angstrom": 2.222, "share_of_its_oxygens_on_Si": 0.1, "share_of_its_oxygens_on_Hf": 0.3}}, "strongest_Bragg_peak_of_the_outermost": {"Hf": 1.0, "Si": 0.47}, "fewest_bonds_to_cut_to_part_the_films": 6, "Si_O_Si_bridges": 46, "oxygens_on_one_Si": 5, "O_O_bonds": 0}, "structure_from_the_learned_potentials": {"cell_angstrom": [10.5, 10.5, 30.0], "elements": "Si O O O O O O Si O Si O O Si O Si Si O O O O O O O Si O Si Si Si O Si O O Si O Si O O O Si Si O O O O O O Si Si O O O O O O Si Si O O O O O Si Si O O O O Si O Si O Si Hf O O Hf O O Hf Hf Hf O O Hf O O Hf O O O O O O Hf Hf O O Hf O O O O O O O O Hf O O Hf O O Hf Hf O O Hf O O O O O O Hf O Hf O O O Hf O O O Hf Hf Hf Hf O O O O O Hf Hf O P O O O P O P O O O Y P O O O O O Y P O P O O O O", "tags": "11101010101011101001100101010110001111101001011000011100110100110100000121111222111222112121221211121112111222122122121122212111121221212121222211111111111111111111111111", "positions_angstrom": [[7.975, 3.472, 11.797], [4.066, 8.688, 9.928], [7.969, 0.17, 16.337], [4.388, 4.452, 6.118], [2.207, 6.985, 11.081], [7.135, 4.186, 6.051], [1.721, 2.44, 11.752], [8.097, 5.47, 6.426], [7.1, 2.137, 12.142], [2.338, 1.19, 5.862], [6.208, 1.185, 9.876], [5.652, 2.505, 7.495], [5.346, 7.778, 9.664], [7.544, 6.21, 10.192], [1.089, 5.98, 11.706], [0.326, 8.301, 8.487], [8.506, 9.008, 11.915], [5.387, 7.601, 8.095], [7.51, 8.94, 7.029], [6.184, 10.202, 12.195], [4.084, 5.874, 13.968], [2.685, 3.723, 7.83], [7.8, 0.941, 7.619], [0.511, 3.126, 10.828], [9.202, 10.196, 5.473], [5.997, 1.174, 11.499], [0.176, 9.542, 5.805], [3.183, 4.734, 13.321], [9.549, 5.746, 5.725], [3.316, 2.548, 11.349], [10.241, 6.876, 11.947], [5.148, 8.707, 5.834], [6.307, 1.23, 8.267], [0.181, 9.492, 7.419], [2.633, 8.433, 10.507], [6.813, 4.727, 12.148], [9.758, 8.256, 9.719], [5.125, 6.453, 10.609], [7.422, 4.941, 9.166], [5.132, 10.328, 6.09], [9.574, 2.896, 11.472], [1.743, 5.409, 5.89], [5.978, 4.854, 8.332], [3.684, 4.041, 11.941], [0.517, 6.892, 7.697], [3.382, 2.211, 9.749], [6.497, 6.127, 11.472], [0.481, 6.482, 6.123], [0.49, 7.967, 5.337], [2.345, 2.781, 5.404], [3.814, 0.568, 5.544], [6.597, 8.683, 10.147], [1.647, 8.789, 9.309], [0.793, 4.746, 10.731], [2.765, 4.144, 6.26], [6.256, 7.944, 6.765], [7.728, 3.66, 10.084], [6.586, 7.443, 12.463], [8.501, 5.274, 8.002], [4.468, 1.577, 11.928], [6.557, 0.323, 5.427], [7.849, 10.387, 6.358], [6.926, 8.863, 11.719], [0.376, 9.395, 12.028], [1.267, 0.123, 5.232], [0.826, 2.528, 9.346], [5.297, 0.058, 7.716], [2.272, 2.344, 8.575], [1.971, 1.234, 7.446], [5.749, 4.013, 6.941], [7.004, 6.656, 6.146], [9.812, 8.324, 11.341], [9.95, 2.186, 24.332], [3.652, 8.836, 18.441], [4.613, 3.888, 20.76], [0.155, 5.248, 20.707], [9.756, 7.06, 20.647], [3.552, 3.935, 24.759], [2.109, 7.434, 23.237], [4.7, 5.683, 24.325], [3.476, 3.727, 19.008], [7.134, 0.614, 21.139], [3.612, 5.858, 19.227], [9.948, 5.685, 24.341], [5.95, 5.684, 22.74], [5.992, 0.433, 24.706], [0.943, 1.958, 20.602], [7.848, 2.588, 18.904], [8.8, 7.436, 24.768], [6.185, 8.611, 18.593], [8.803, 0.442, 24.767], [2.138, 0.389, 21.179], [8.801, 3.934, 24.762], [4.698, 9.181, 24.331], [10.278, 9.126, 20.639], [0.699, 9.179, 22.756], [10.099, 0.551, 20.419], [0.79, 1.466, 15.034], [8.781, 4.992, 19.474], [0.743, 3.937, 24.705], [7.028, 7.332, 21.172], [9.17, 7.132, 17.684], [0.962, 5.537, 18.968], [3.227, 9.182, 22.943], [5.107, 2.516, 18.698], [2.957, 3.546, 14.452], [2.082, 7.079, 18.707], [8.479, 2.187, 22.943], [0.743, 0.435, 24.705], [7.365, 7.436, 23.234], [9.515, 0.566, 14.332], [3.551, 7.433, 24.758], [9.95, 9.185, 24.342], [5.206, 6.001, 20.661], [8.478, 9.188, 22.956], [3.224, 5.684, 22.942], [8.059, 7.011, 19.337], [0.706, 2.184, 22.75], [2.072, 2.376, 19.055], [1.231, 8.892, 19.257], [0.698, 5.688, 22.754], [3.23, 2.182, 22.949], [5.992, 3.94, 24.706], [5.704, 2.049, 20.586], [3.552, 0.432, 24.762], [6.397, 9.291, 20.609], [9.404, 8.774, 15.381], [1.726, 3.957, 21.136], [6.388, 5.886, 19.171], [7.366, 0.437, 23.239], [2.099, 7.553, 21.078], [8.477, 5.687, 22.952], [5.991, 7.43, 24.701], [10.107, 7.051, 16.085], [7.363, 3.937, 23.234], [3.151, 9.286, 20.456], [4.698, 2.184, 24.338], [1.608, 7.084, 16.646], [5.952, 2.19, 22.755], [4.767, 0.17, 20.42], [0.742, 7.436, 24.715], [5.952, 9.18, 22.748], [2.114, 3.933, 23.233], [2.115, 0.433, 23.235], [8.601, 3.863, 13.439], [3.516, 2.971, 15.823], [1.682, 5.401, 13.11], [9.73, 3.266, 20.608], [9.353, 5.412, 15.258], [5.03, 9.067, 17.652], [7.99, 3.318, 15.85], [8.353, 3.571, 19.917], [1.825, 8.43, 13.921], [8.385, 9.015, 19.852], [2.523, 1.816, 16.057], [6.587, 1.857, 16.969], [1.645, 9.542, 12.899], [4.666, 7.991, 20.788], [1.715, 0.387, 13.58], [4.863, 8.154, 16.43], [3.372, 4.042, 16.92], [2.748, 9.466, 11.813], [3.304, 7.373, 15.178], [9.254, 10.307, 15.646], [7.272, 3.663, 21.023], [8.997, 3.918, 14.896], [10.386, 3.204, 15.064], [0.037, 0.265, 16.461], [4.944, 2.528, 15.67], [5.241, 0.012, 17.3]]}, "structure_after_r2SCAN": {"cell_angstrom": [10.5, 10.5, 30.0], "elements": "Si O O O O O O Si O Si O O Si O Si Si O O O O O O O Si O Si Si Si O Si O O Si O Si O O O Si Si O O O O O O Si Si O O O O O O Si Si O O O O O Si Si O O O O Si O Si O Si Hf O O Hf O O Hf Hf Hf O O Hf O O Hf O O O O O O Hf Hf O O Hf O O O O O O O O Hf O O Hf O O Hf Hf O O Hf O O O O O O Hf O Hf O O O Hf O O O Hf Hf Hf Hf O O O O O Hf Hf O P O O O P O P O O O Y P O O O O O Y P O P O O O O", "tags": "11101010101011101001100101010110001111101001011000011100110100110100000121111222111222112121221211121112111222122122121122212111121221212121222211111111111111111111111111", "positions_angstrom": [[7.95, 3.454, 11.712], [4.013, 8.704, 9.821], [8.173, 0.574, 15.738], [4.388, 4.452, 6.118], [2.162, 6.728, 10.707], [7.135, 4.186, 6.051], [1.682, 2.345, 11.796], [8.097, 5.47, 6.426], [7.07, 2.148, 12.172], [2.338, 1.19, 5.862], [6.212, 1.195, 9.884], [5.652, 2.505, 7.495], [5.324, 7.812, 9.654], [7.475, 6.213, 10.211], [1.027, 5.899, 11.534], [0.326, 8.301, 8.487], [8.497, 8.947, 11.926], [5.387, 7.601, 8.095], [7.51, 8.94, 7.029], [6.182, 10.194, 12.214], [4.166, 5.818, 13.704], [2.685, 3.723, 7.83], [7.8, 0.941, 7.619], [0.416, 2.97, 10.821], [9.202, 10.196, 5.473], [5.99, 1.168, 11.512], [0.176, 9.542, 5.805], [3.183, 4.75, 13.078], [9.549, 5.746, 5.725], [3.291, 2.485, 11.303], [10.273, 6.896, 11.826], [5.148, 8.707, 5.834], [6.307, 1.23, 8.267], [0.181, 9.492, 7.419], [2.63, 8.244, 10.411], [6.604, 4.636, 12.045], [9.684, 8.271, 9.644], [5.049, 6.504, 10.603], [7.414, 4.969, 9.16], [5.132, 10.328, 6.09], [9.49, 2.607, 11.388], [1.743, 5.409, 5.89], [5.978, 4.854, 8.332], [3.605, 4.037, 11.685], [0.517, 6.892, 7.697], [3.371, 2.116, 9.727], [6.392, 6.092, 11.471], [0.481, 6.482, 6.123], [0.49, 7.967, 5.337], [2.345, 2.781, 5.404], [3.814, 0.568, 5.544], [6.566, 8.706, 10.162], [1.596, 8.819, 9.347], [0.592, 4.596, 10.733], [2.765, 4.144, 6.26], [6.256, 7.944, 6.765], [7.783, 3.681, 10.042], [6.521, 7.422, 12.459], [8.501, 5.274, 8.002], [4.444, 1.552, 11.931], [6.557, 0.323, 5.427], [7.849, 10.387, 6.358], [6.911, 8.843, 11.736], [0.404, 9.424, 11.86], [1.267, 0.123, 5.232], [0.833, 2.451, 9.344], [5.297, 0.058, 7.716], [2.272, 2.344, 8.575], [1.971, 1.234, 7.446], [5.749, 4.013, 6.941], [7.004, 6.656, 6.146], [9.791, 8.335, 11.256], [10.226, 2.258, 23.735], [3.969, 8.941, 17.841], [4.899, 3.99, 20.244], [0.435, 5.31, 20.122], [10.09, 7.127, 20.01], [3.829, 4.007, 24.162], [2.386, 7.506, 22.64], [4.977, 5.755, 23.728], [3.605, 3.861, 18.608], [7.413, 0.699, 20.545], [3.934, 5.971, 18.68], [10.225, 5.757, 23.743], [6.226, 5.756, 22.143], [6.268, 0.505, 24.109], [1.173, 1.993, 20.011], [8.054, 2.7, 18.347], [9.077, 7.508, 24.17], [6.494, 8.723, 17.99], [9.08, 0.514, 24.17], [2.386, 0.452, 20.597], [9.078, 4.006, 24.165], [4.975, 9.253, 23.733], [10.583, 9.207, 20.05], [0.976, 9.251, 22.158], [10.314, 0.614, 19.861], [1.055, 1.797, 14.424], [9.089, 5.075, 18.853], [1.02, 4.009, 24.108], [7.333, 7.408, 20.564], [9.644, 7.321, 17.153], [1.355, 5.491, 18.437], [3.504, 9.254, 22.346], [5.286, 2.658, 18.164], [2.887, 3.494, 14.128], [2.349, 7.145, 18.244], [8.756, 2.259, 22.346], [1.02, 0.507, 24.108], [7.642, 7.508, 22.636], [9.801, 0.852, 13.78], [3.828, 7.505, 24.16], [10.227, 9.257, 23.745], [5.54, 6.104, 20.046], [8.755, 9.26, 22.359], [3.5, 5.756, 22.344], [8.384, 7.114, 18.691], [0.983, 2.256, 22.152], [2.312, 2.39, 18.501], [1.553, 9.031, 18.692], [0.974, 5.76, 22.156], [3.507, 2.254, 22.351], [6.269, 4.012, 24.108], [5.99, 2.162, 19.982], [3.829, 0.504, 24.164], [6.703, 9.374, 20.008], [9.618, 9.14, 14.999], [2.055, 4.013, 20.526], [6.712, 5.975, 18.55], [7.643, 0.509, 22.642], [2.378, 7.597, 20.464], [8.754, 5.759, 22.355], [6.268, 7.502, 24.104], [10.492, 7.395, 15.476], [7.64, 4.009, 22.636], [3.467, 9.415, 19.837], [4.975, 2.256, 23.74], [1.937, 7.183, 16.21], [6.229, 2.262, 22.158], [5.048, 0.273, 19.826], [1.019, 7.508, 24.118], [6.229, 9.252, 22.151], [2.391, 4.005, 22.635], [2.392, 0.505, 22.637], [8.764, 4.25, 12.996], [3.616, 2.978, 15.479], [1.71, 5.454, 12.937], [9.997, 3.337, 20.007], [9.601, 5.761, 14.757], [5.34, 9.216, 17.065], [8.144, 3.728, 15.395], [8.625, 3.683, 19.328], [1.498, 8.23, 13.873], [8.682, 9.087, 19.269], [2.675, 1.798, 15.72], [6.764, 2.118, 16.411], [1.602, 9.359, 12.834], [4.96, 8.089, 20.184], [1.956, 0.164, 13.472], [5.212, 8.34, 15.81], [3.487, 4.093, 16.514], [2.793, 8.971, 11.91], [3.564, 7.501, 14.765], [9.495, 10.684, 15.142], [7.564, 3.802, 20.447], [9.198, 4.281, 14.47], [10.532, 3.493, 14.592], [0.225, 0.718, 15.957], [5.04, 2.643, 15.159], [5.543, 0.171, 16.769]]}, "notes_on_the_results": {"note": "This is one small cell. Its step scatters from cell to cell by 0.6 to 1.2 V, depending on the layer, so only the mean of many is a prediction. A state's shares are as the DFT code divides it among the atoms, and another division would give other shares. In 26 of the 114 cells in the mean, cutting 3 bonds or fewer would part the two films. The other 88 have a mean shift of −0.44 ± 0.13 V."}, "run_times": ["melt and quench of 2 cells with the learned potential PET-MAD, 64 runs (170 atoms): 2,610 to 5,539 s each on 4 vCPUs (AMD EPYC, Intel Xeon).", "r²SCAN relaxation, 128 runs (170 atoms): 126 to 662 s each on 16 vCPUs (AMD EPYC, Intel Xeon).", "HSE06 single point, 3 runs (170 atoms): 481 to 887 s each on 16 vCPUs (AMD EPYC, Intel Xeon)."]}